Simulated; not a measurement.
{"formula": "Sr2Pd4Sn3", "space_group": "Cmce", "property": "Bader charges", "method": {"name": "r²SCAN, with Bader's analysis of the density", "program": "our DFT code", "known_error": "In our tests on over 100 crystals, our DFT code's and VASP's mean charges of an element differed by 0.01 e in the median, and by about 0.3 e at most, in perchlorates, where our DFT code's match a calculation with all the electrons."}, "notes": ["Sites are numbered by element in the order of the structure's list, and are given only where an element's atoms differ by 0.05 e or more.", "A Bader charge is not an oxidation state: in a salt it's usually smaller, and in an alloy it also counts how the atoms share the space.", "Our own script averages the atoms' charges, and gives any maximum of the density on a bond between two like atoms of a non-metal or metalloid to those atoms.", "Electrons between the atoms, as in an electride, count as an atom's unless the density has a maximum there.", "The values leave out spin–orbit coupling."], "values": {"mean_charges_e": {"Sr": 1.36, "Pd": -0.77, "Sn": 0.12}, "charges_of_unlike_sites_e": {"Pd1": -0.74, "Pd2": -0.8, "Sn1": -0.01, "Sn2": 0.19}, "mean_basin_volumes_Å3": {"Sr": 18.5, "Pd": 22.7, "Sn": 23.3}}, "structure": {"cell": {"a": 6.304, "b": 16.612, "c": 7.542}, "sites": [["Sr", "8f", 0, 0.1011, 0.4146], ["Pd", "8e", 0.25, 0.4277, 0.25], ["Pd", "8f", 0, 0.1711, 0.0118], ["Sn", "4a", 0, 0, 0], ["Sn", "8e", 0.25, 0.2628, 0.25]], "relaxed_in": "r²SCAN", "starting_structure": "a calculated one from the Alexandria database"}, "ground_state": {"method": "r²SCAN", "program": "our DFT code", "energy_above_hull_meV_per_atom": 31, "magnetic_order": "none"}, "run_times": {"this_property": ["Our DFT code, r²SCAN single point with Bader charges (18 atoms, 216 k-points): 21 s on 16 vCPUs (Intel Xeon)."]}}